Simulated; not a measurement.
{"formula": "Ba2GdPaO6", "space_group": "Fm-3m", "property": "Bader charges", "method": {"name": "r²SCAN, with Bader's analysis of the density", "program": "our DFT code", "known_error": "In our tests on over 100 crystals, our DFT code's and VASP's mean charges of an element differed by 0.01 e in the median, and by about 0.3 e at most, in perchlorates, where our DFT code's match a calculation with all the electrons."}, "notes": ["A Bader charge is not an oxidation state: in a salt it's usually smaller, and in an alloy it also counts how the atoms share the space.", "Our own script averages the atoms' charges, and gives any maximum of the density on a bond between two like atoms of a non-metal or metalloid to those atoms.", "The values leave out spin–orbit coupling.", "The remaining notes are on the crystal's structure and ground state.", "Few compounds of Pa have been made, so a missing competing phase is likelier than usual.", "The gap in r²SCAN is typically 20 to 30% too narrow, by our tests.", "With spin–orbit coupling a gap in r²SCAN is usually too narrow, so it needn't be nearer the real one than the gap without.", "r²SCAN can choose the wrong magnetic order, or give one to a crystal that really has none."], "caution": "The crystal's structure or ground state is in some doubt; see the notes after the results.", "values": {"mean_charges_e": {"Ba": 1.6, "Gd": 2.12, "Pa": 2.89, "O": -1.37}, "mean_basin_volumes_Å3": {"Ba": 25.5, "Gd": 13.9, "Pa": 15.1, "O": 15.7}}, "structure": {"cell": {"a": 8.862}, "sites": [["Ba", "8c", 0.25, 0.25, 0.25], ["Gd", "4a", 0, 0, 0], ["Pa", "4b", 0.5, 0.5, 0.5], ["O", "24e", 0.2556, 0, 0]], "relaxed_in": "r²SCAN", "starting_structure": "a calculated one from the Materials Project"}, "ground_state": {"method": "r²SCAN", "program": "our DFT code", "energy_above_hull_meV_per_atom": 44, "magnetic_order": "ferromagnetic", "kind_of_order_is_decided_in_this_method": false}, "notes_on_the_results": {"notes": ["The remaining notes are on the crystal's structure and ground state.", "The crystal lies 44 meV per atom above another structure of this formula, one built by analogy with a form of Ba₂NdTaO₆, in space group C2/m.", "The magnetic order is undecided, since the lowest states are too close to rank with confidence.", "The gap depends on the order: in r²SCAN and on the same k-points, another state, with opposed spins and no net moment, has a gap that is 0.06 eV wider."]}, "run_times": {"this_property": ["Our DFT code, r²SCAN single point with Bader charges (10 atoms, 6×6×6 k-mesh, spin-polarised): 53 s on 4 vCPUs (Intel Xeon)."]}}